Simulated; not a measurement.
{"material": "HfO2 with Ga on 12.5% of the cation sites and Ta on 12.5% of the cation sites, stress-free", "series": ["Fluorite oxides with 4 Ga on cation sites and 4 Ta on cation sites, in a cell of 32 formula units, stress-free: the host changes", "HfO2 with 4 X on cation sites and 4 Ta on cation sites, in a cell of 32 formula units, stress-free: the element X changes", "HfO2 with n Ga on cation sites and n Ta on cation sites, in a cell of 32 formula units, stress-free: the number n changes"], "method": "Plane-wave PAW DFT in our DFT code, with static nuclei, in a neutral periodic cell of 32 formula units, Hf24Ga4Ta4O64. Structures were searched with the learned potential PET-MAD, which also proposed the steps, and relaxed on r²SCAN+rVV10's forces at the k-point (¼, ¼, ¼). Values in r²SCAN, PBEsol and LDA are each relaxed again in that functional, on its own lattice, and HSE06's are single points on the r²SCAN+rVV10 structures. Energies, gaps and charges are taken on four k-points that include Γ, after a search for lower electronic states, which also tries spin in the main method, and in the others if the gap is narrow. A gap is between the last filled and the first empty level there, a defect's included. The smooth cutoff is centred at 570 eV, or 510 eV in HSE06. The cell's edges are free and its angles held. The polar phase's long axis is a, its polar and spacer layers alternate along b, and its polar axis is c. Space groups are those of the pure oxides. The starting state was tested for a plateau by relaxing its atoms further, towards 0.001 eV/Å, and then its cell if they moved, and any fall of over 0.5 meV per formula unit was kept. The reversed states and any minimum on a route weren't tested so. The cations are in one fixed quasi-random arrangement. Coordinations are Hoppe's effective ones, with their weighted bond lengths. The dopants' and vacancies' sites aren't searched again in the reversed state, so it can differ in energy. Uniform reversal is a climbing elastic band on which the rows of anions along c are held in step, as is the ions' net shift along a and b. The atoms are otherwise free. A barrier is its top over the starting state. That top wasn't tested for a second unstable direction, so a lower way may lie beside it. The polarisation is half the charge that a reversal moves along c, by Berry phases. Those phases, and the images' and the reversed state's energies, are at (¼, ¼, ¼). The steepest slope is the field along c at which the band's own path would run downhill throughout. Nothing is relaxed in a field, so it only estimates the intrinsic coercive field. Real films switch by nuclei and moving walls, at lower fields. The free path holds no atoms, and its barrier depends on the cell's size. It was searched with PET-MAD, on which its way between the saddles rests. The other methods have only the saddle that is highest in the main one.", "known_errors": ["The checks against measurements give mean differences, for r²SCAN+rVV10 unless another method is named. Our marks were set beforehand. A value's is in brackets, and changes between compositions or stresses have to be within 50% of their size, with 80% going the right way.", "The polarisation by the tetragonal route, against spontaneous ones inferred from Y-doped HfO2 films: 12% off on 3 values (mark 20%). This met our marks.", "That polarisation, against √3 times the remanent one of (111) HfO2 films with Ce, Y or Zr: 2.1 times as large on 5 values (mark 20%); the changes are 46% off; 2 of 2 go the right way. This missed our marks. A remanent value counts only the part of a film that is polar and switches.", "The steepest slope of a uniform reversal's energy against its polarisation, on the route where it's least, against the coercive fields along c of (111) HfO2 films with Ce, Y or Zr: 7.7 times as large on 5 values (mark 50%). This missed our marks. Films switch by nuclei and moving walls.", "Barriers have no measured values. Other dopants weren't checked, nor the effects of vacancies or strain.", "VASP's r²SCAN+rVV10 differs by 4% on 22 barriers (of 74 meV per formula unit on average).", "In undoped crystals, on 24 barriers (of 106 meV per formula unit on average), the differences from the RPA are 5% for r²SCAN+rVV10, 7% for r²SCAN, 5% for PBEsol, 9% for LDA and 12% for HSE06.", "The free path is searched twice, the second time harder, and the lower sound one is kept. ", "Our DFT code warns that the Berry phases' mesh is coarse, but 2×2×4 k-points changed 15 polarisations by 0.3% at most.", "Another quasi-random arrangement of the dopants changed 48 uniform barriers by 11% on average, and 37 meV per formula unit at most."], "doubts": ["Some of these results are doubtful; see the notes after them."], "starting_state": {"r²SCAN+rVV10": {"a_b_c_A": [5.25, 4.961, 5.01], "volume_per_cation_site_A3": 32.62, "by_element": {"Ga": {"coordination": 5.4, "bond_A": 2.008, "bader_charge_e": 2.02}, "Hf": {"coordination": 6.5, "bond_A": 2.116, "bader_charge_e": 2.73}, "Ta": {"coordination": 6.4, "bond_A": 2.032, "bader_charge_e": 3.04}, "O": {"coordination": 3.2, "bond_A": 2.092, "bader_charge_e": -1.34}}, "mean_anion_shifts_from_fluorite_A": {"tetragonal_along_a": 0.392, "polar_along_c": 0.237, "antipolar_along_c": 0.272}}, "gap_eV": {"r²SCAN+rVV10": 4.07, "HSE06": 5.23}}, "uniform_reversal": {"by the tetragonal structure": {"motion": "The threefold oxygens go back through their fluorite sites, and the same layers end polar.", "barrier_meV_per_formula_unit": {"r²SCAN+rVV10": 24.8, "PBEsol": 24.6, "LDA": 27.7, "HSE06": 16.3}, "HSE06_along_the_band": {"about": "The r²SCAN+rVV10 top is image 3, where the start is 0. HSE06 was run on each inner image whose r²SCAN+rVV10 energy over the start is positive and exceeds 80% of HSE06's at that top, and its highest counts as its top. Its own path wasn't relaxed.", "energy_by_image_meV_per_formula_unit": {"2": 11.9, "3": 14.2, "4": 16.3}}, "polarisation_uC_per_cm2": {"r²SCAN+rVV10": 44.2, "PBEsol": 44.9, "LDA": 49.2}, "steepest_slope_as_a_field_there_and_back_MV_per_cm": {"LDA": [9.4, 11.4]}, "reversed_state's_energy_meV_per_formula_unit": {"r²SCAN+rVV10": -7.2, "PBEsol": -5.9, "LDA": -6.1}, "no_field": "In r²SCAN+rVV10 and PBEsol the band takes another way, or is too irregular for one.", "r²SCAN+rVV10": {"tetragonal_minimum": "a distorted one, in which only 46% of the Hf and Zr that could have eight bonds keep them", "anions'_mean_travel_against_the_cations_A": 0.463, "effective_charge_of_an_anion_over_that_travel_e": -1.94, "images": {"charge_switched_uC_per_cm2": [0.0, 9.7, 20.3, 32.1, 39.2, 39.1, 37.7, 43.0, 48.4, 60.9, 71.5, 80.7, 88.3], "energy_meV_per_formula_unit": [0.0, 7.9, 21.2, 25.0, 20.4, 8.3, 1.5, 6.8, 9.8, 7.8, 2.4, -4.1, -7.2], "largest_force_left_eV_per_A": 0.07}}, "top": {"r²SCAN+rVV10": {"a_b_c_A": [5.287, 5.005, 5.005], "volume_per_cation_site_A3": 33.11, "by_element": {"Ga": {"coordination": 4.2, "bond_A": 1.909, "bader_charge_e": 2.0}, "Hf": {"coordination": 6.0, "bond_A": 2.099, "bader_charge_e": 2.73}, "Ta": {"coordination": 5.6, "bond_A": 1.997, "bader_charge_e": 3.03}, "O": {"coordination": 2.8, "bond_A": 2.059, "bader_charge_e": -1.34}}, "mean_anion_shifts_from_fluorite_A": {"tetragonal_along_a": 0.391, "polar_along_c": 0.067, "antipolar_along_c": 0.121}}, "gap_eV": {"r²SCAN+rVV10": 4.29, "HSE06": 5.45}}}, "with the layers changing roles": {"motion": "The spacer layers turn polar as the polar ones turn into spacers. Halfway is the Pbcn structure, or the tetragonal one where the antipolar shift vanishes.", "barrier_meV_per_formula_unit": {"r²SCAN+rVV10": 29.9, "PBEsol": 33.3}, "HSE06_along_the_band": {"about": "The r²SCAN+rVV10 top is image 9, where the start is 0. HSE06 was run on each inner image whose r²SCAN+rVV10 energy over the start is positive and exceeds 80% of HSE06's at that top, and its highest counts as its top. Its own path wasn't relaxed.", "energy_by_image_meV_per_formula_unit": {"1": -1.4, "2": -0.2, "3": -7.7, "4": -23.6, "5": -41.9, "6": -51.9, "7": -40.7, "8": -19.0, "9": 1.2, "10": 7.0, "11": 8.9, "the band's end": 13.3}}, "another_way": "In r²SCAN+rVV10 this band keeps an antipolar shift halfway, as the Pbcn structure does. A second band to the same state, begun by the tetragonal structure, has a barrier of 40.2 meV per formula unit.", "polarisation_uC_per_cm2": {"r²SCAN+rVV10": 44.2, "r²SCAN": 30.8, "PBEsol": 45.2, "LDA": 49.3}, "steepest_slope_as_a_field_there_and_back_MV_per_cm": {"r²SCAN+rVV10": [12.0, 8.6], "r²SCAN": [14.0, 9.4], "PBEsol": [12.4, 8.5], "LDA": [11.6, 10.3]}, "reversed_state's_energy_meV_per_formula_unit": {"r²SCAN+rVV10": 12.6, "r²SCAN": 9.3, "PBEsol": 12.5, "LDA": 12.7}, "antipolar_shift_near_halfway_A": {"r²SCAN+rVV10": 0.39, "r²SCAN": 0.39, "PBEsol": 0.39, "LDA": 0.37}, "r²SCAN+rVV10": {"anions'_mean_travel_against_the_cations_A": 0.466, "effective_charge_of_an_anion_over_that_travel_e": -1.93, "images": {"charge_switched_uC_per_cm2": [0.0, 9.4, 18.7, 27.3, 34.7, 40.3, 44.0, 47.4, 53.0, 61.2, 69.1, 79.1, 88.3], "energy_meV_per_formula_unit": [0.0, 6.9, 18.1, 21.8, 16.8, 7.5, 3.5, 8.9, 21.9, 30.0, 25.9, 16.9, 12.6], "largest_force_left_eV_per_A": 0.04}}, "top": {"r²SCAN+rVV10": {"a_b_c_A": [5.455, 4.943, 5.048], "volume_per_cation_site_A3": 34.03, "by_element": {"Ga": {"coordination": 5.5, "bond_A": 1.99, "bader_charge_e": 2.04}, "Hf": {"coordination": 5.8, "bond_A": 2.082, "bader_charge_e": 2.73}, "Ta": {"coordination": 5.6, "bond_A": 1.986, "bader_charge_e": 3.04}, "O": {"coordination": 2.8, "bond_A": 2.057, "bader_charge_e": -1.34}}, "mean_anion_shifts_from_fluorite_A": {"tetragonal_along_a": 0.487, "polar_along_c": -0.095, "antipolar_along_c": 0.307}}, "gap_eV": {"r²SCAN+rVV10": 4.33, "HSE06": 5.49}}}, "across the cation planes": {"motion": "The threefold oxygens go on through a plane of cations, by the Pbcm structure. That moves charge the opposite way to the other two routes.", "barrier_meV_per_formula_unit": {"r²SCAN+rVV10": 147.2, "PBEsol": 146.7, "LDA": 139.5, "HSE06": 180.2}, "polarisation_uC_per_cm2": {"r²SCAN+rVV10": 78.8, "PBEsol": 78.1, "LDA": 76.1}, "steepest_slope_as_a_field_there_and_back_MV_per_cm": {"r²SCAN+rVV10": [14.7, 15.2], "PBEsol": [14.9, 14.4], "LDA": [14.7, 14.2]}, "reversed_state's_energy_meV_per_formula_unit": {"r²SCAN+rVV10": 1.9, "PBEsol": 2.4, "LDA": 2.4}, "r²SCAN+rVV10": {"anions'_mean_travel_against_the_cations_A": 0.789, "effective_charge_of_an_anion_over_that_travel_e": -2.03, "images": {"charge_switched_uC_per_cm2": [0.0, 7.8, 19.7, 36.3, 54.9, 73.9, 100.3, 120.5, 136.9, 149.2, 157.7], "energy_meV_per_formula_unit": [0.0, 8.0, 38.5, 86.2, 131.6, 147.1, 123.4, 83.9, 42.0, 9.1, 1.9], "largest_force_left_eV_per_A": 0.04}}, "top": {"r²SCAN+rVV10": {"a_b_c_A": [5.197, 4.902, 4.966], "volume_per_cation_site_A3": 31.63, "by_element": {"Ga": {"coordination": 5.4, "bond_A": 2.008, "bader_charge_e": 2.02}, "Hf": {"coordination": 6.4, "bond_A": 2.118, "bader_charge_e": 2.72}, "Ta": {"coordination": 6.0, "bond_A": 2.013, "bader_charge_e": 3.01}, "O": {"coordination": 3.1, "bond_A": 2.077, "bader_charge_e": -1.33}}, "mean_anion_shifts_from_fluorite_A": {"tetragonal_along_a": 0.364, "polar_along_c": 0.6, "antipolar_along_c": 0.602}}, "gap_eV": {"r²SCAN+rVV10": 4.01, "HSE06": 5.11}}}}, "easiest_uniform_route": {"r²SCAN+rVV10": "by the tetragonal structure", "PBEsol": "by the tetragonal structure", "LDA": "by the tetragonal structure"}, "lowest_free_path_found": {"search": "PET-MAD relaxed 14 paths, towards 3 reversed states. The one that was kept, by its r²SCAN+rVV10 top, began as the route by the tetragonal structure, taken as a moving front. It has 2 high summits in PET-MAD, of which r²SCAN+rVV10 refined 1.", "barrier_meV_per_formula_unit": {"r²SCAN+rVV10": 13.5, "r²SCAN": 9.2, "PBEsol": 13.4, "LDA": 16.6, "HSE06": 4.5}, "PET-MAD": {"deepest_well_on_the_way_under_both_polar_states_meV_per_formula_unit": 8}, "r²SCAN+rVV10": {"barrier_eV_per_cell": 0.43, "barrier_over_the_lowest_uniform_one": 0.54, "rows_of_oxygen_at_the_top": {"under a fifth of the way": 4, "on their way": 4, "over four fifths of the way": 0}}, "top": {"r²SCAN+rVV10": {"a_b_c_A": [5.259, 4.998, 5.019], "volume_per_cation_site_A3": 32.98, "by_element": {"Ga": {"coordination": 4.3, "bond_A": 1.913, "bader_charge_e": 2.0}, "Hf": {"coordination": 6.1, "bond_A": 2.104, "bader_charge_e": 2.73}, "Ta": {"coordination": 6.1, "bond_A": 2.014, "bader_charge_e": 3.04}, "O": {"coordination": 2.9, "bond_A": 2.065, "bader_charge_e": -1.34}}, "mean_anion_shifts_from_fluorite_A": {"tetragonal_along_a": 0.385, "polar_along_c": 0.087, "antipolar_along_c": 0.13}}, "gap_eV": {"r²SCAN+rVV10": 4.35, "HSE06": 5.52}}}, "changes": {"from": "HfO2, stress-free", "the barrier to uniform reversal by the tetragonal structure, in meV per formula unit": {"r²SCAN+rVV10": -60.8, "PBEsol": -55.2, "LDA": -51.2, "HSE06": -63.9, "methods_agree_on_the_sign": "yes among these, but there is no value in r²SCAN"}, "the barrier to uniform reversal with the layers changing roles, in meV per formula unit": {"methods_agree_on_the_sign": "yes"}, "the barrier to uniform reversal across the cation planes, in meV per formula unit": {"r²SCAN+rVV10": -20.5, "PBEsol": -23.8, "LDA": -26.7, "HSE06": -19.9, "methods_agree_on_the_sign": "yes among these, but there is no value in r²SCAN"}, "the barrier on the lowest free path found, in meV per formula unit": {"r²SCAN+rVV10": -47.4, "r²SCAN": -56.2, "PBEsol": -46.6, "LDA": -43.1, "methods_agree_on_the_sign": "yes", "note": "The two paths lead to different reversed states, by different routes, which the methods can rank differently."}, "the polarisation that reverses by the tetragonal structure, in μC/cm²": {"r²SCAN+rVV10": -9.7, "PBEsol": -9.5, "LDA": -7.7, "methods_agree_on_the_sign": "yes among these, but there is no value in r²SCAN"}, "the polarisation that reverses across the cation planes, in μC/cm²": {"r²SCAN+rVV10": 10.6, "PBEsol": 10.4, "LDA": 8.7, "methods_agree_on_the_sign": "yes among these, but there is no value in r²SCAN"}}, "r²SCAN+rVV10_structure_at_the_top_by_the_tetragonal_structure": {"cell_A": [[10.575, 0.0, 0.0], [0.0, 10.01, 0.0], [0.0, 0.0, 10.01]], "fractional_positions": {"Ga": "0.0014 0.9888 0.0133; 0.5079 0.2662 0.2682; 0.5090 0.5000 0.4972; 0.7611 0.7553 0.0098", "Hf": "0.0006 0.0003 0.5141; 0.9942 0.2311 0.2555; 0.9995 0.2321 0.7738; 0.0060 0.4889 0.0153; 0.0009 0.4993 0.5211; 0.9942 0.7483 0.2530; 0.9934 0.7563 0.7731; 0.2380 0.0077 0.2687; 0.2378 0.9922 0.7724; 0.2752 0.2471 0.0223; 0.2623 0.2399 0.5187; 0.2282 0.4912 0.7658; 0.2699 0.7533 0.0163; 0.2540 0.7447 0.5114; 0.5030 0.0064 0.0198; 0.5124 0.0206 0.4984; 0.5018 0.2628 0.7481; 0.4984 0.5042 0.0160; 0.4959 0.7538 0.2757; 0.7435 0.9983 0.2471; 0.7252 0.9947 0.7683; 0.7547 0.2455 0.9965; 0.7679 0.2505 0.5000; 0.7634 0.7507 0.5038", "Ta": "0.2295 0.5017 0.2700; 0.4864 0.7446 0.7491; 0.7494 0.5029 0.2452; 0.7329 0.5188 0.7544", "O": "0.1596 0.1506 0.1521; 0.1036 0.1308 0.3945; 0.1545 0.1274 0.6471; 0.0890 0.0962 0.8913; 0.0861 0.3941 0.1743; 0.1762 0.3925 0.4154; 0.0812 0.3797 0.6605; 0.1567 0.3630 0.9090; 0.1565 0.6339 0.1383; 0.0911 0.6215 0.3817; 0.1520 0.6195 0.6299; 0.0794 0.6049 0.8751; 0.0863 0.8948 0.1493; 0.1564 0.8800 0.4004; 0.0868 0.8817 0.6505; 0.1561 0.8496 0.8899; 0.4206 0.1592 0.1410; 0.3538 0.1122 0.3933; 0.4035 0.1200 0.6388; 0.3415 0.0982 0.9059; 0.3327 0.4116 0.1416; 0.4222 0.3678 0.4003; 0.3363 0.3599 0.6630; 0.4170 0.3533 0.9079; 0.4187 0.6528 0.1213; 0.3356 0.6289 0.3612; 0.4149 0.6236 0.6117; 0.3367 0.6130 0.8805; 0.3422 0.8958 0.1439; 0.4092 0.8632 0.4189; 0.3279 0.8420 0.6718; 0.4178 0.8516 0.9021; 0.6629 0.1117 0.1070; 0.6081 0.1445 0.3660; 0.6520 0.1362 0.6234; 0.5887 0.1261 0.8727; 0.5941 0.3849 0.1508; 0.6844 0.3939 0.3873; 0.5873 0.4114 0.6403; 0.6629 0.3844 0.8807; 0.6625 0.6259 0.1249; 0.5988 0.6296 0.3942; 0.6580 0.6646 0.6551; 0.5737 0.6135 0.8651; 0.5812 0.8947 0.1715; 0.6607 0.8941 0.4112; 0.5670 0.8958 0.6645; 0.6569 0.8746 0.9156; 0.9046 0.1075 0.1190; 0.8550 0.1123 0.3738; 0.9107 0.1462 0.6166; 0.8367 0.1298 0.8582; 0.8363 0.3559 0.1569; 0.9286 0.3514 0.4085; 0.8280 0.3933 0.6475; 0.9113 0.3561 0.9100; 0.9059 0.5994 0.1450; 0.8426 0.6083 0.3813; 0.8978 0.6338 0.6360; 0.8260 0.6220 0.8877; 0.8300 0.8399 0.1606; 0.9126 0.8555 0.4033; 0.8369 0.8850 0.6451; 0.9050 0.8707 0.9094"}}, "notes_on_the_results": {"doubts": ["In r²SCAN, the reversed state of the route by the tetragonal structure relaxed to a structure nearer to the Pbcn phase. It ended 0.09 Å rms from the pure Pbcn phase, with 0 atoms over 0.7 Å from its sites, and 0% of the way to the monoclinic phase.", "On the route with the layers changing roles none of HSE06's inner points lies above the end, so it's given no barrier.", "In r²SCAN, the reversed state of the route across the cation planes relaxed to a structure nearer to the Pbcn phase. It ended 0.08 Å rms from the pure Pbcn phase, with 0 atoms over 0.7 Å from its sites, and 0% of the way to the monoclinic phase.", "On the free path HSE06 has only a point at the r²SCAN+rVV10 top, and is much lower there. Its own top may lie elsewhere on that path and be higher.", "The free path's top lies at -0.00 eV a cell in PET-MAD and 0.44 in r²SCAN+rVV10, where an atom has moved 0.34 Å from the path. So the search is a poor guide here, and it wasn't tested that this saddle still joins the two states."]}, "run_times": ["tighter r²SCAN+rVV10 relaxations of the phases in our DFT code, 14 runs (96 atoms): 65 to 183 s each on 8 vCPUs (AMD EPYC, Intel Xeon).", "one route's r²SCAN+rVV10 relaxations and elastic bands in our DFT code, with starts and steps from PET-MAD, 5 runs (96 atoms): 868 to 1,944 s each on 8 vCPUs (AMD EPYC, Intel Xeon).", "a search for paths with PET-MAD, and its r²SCAN+rVV10 saddles in our DFT code, 2 runs (96 atoms): 1,276 to 2,339 s each on 16 vCPUs (AMD EPYC).", "r²SCAN+rVV10 single points in our DFT code, with a search for lower electronic states and Bader charges (96 atoms): 2,846 s on 16 vCPUs (Intel Xeon).", "the phases, bands and saddle relaxed again in r²SCAN, in our DFT code, with steps from PET-MAD (96 atoms): 1,927 s on 8 vCPUs (AMD EPYC).", "tighter r²SCAN relaxations of the phases in our DFT code (96 atoms): 507 s on 8 vCPUs (Intel Xeon).", "r²SCAN single points in our DFT code, with a search for lower electronic states (96 atoms): 294 s on 16 vCPUs (AMD EPYC).", "the phases, bands and saddle relaxed again in PBEsol, in our DFT code, with steps from PET-MAD (96 atoms): 2,142 s on 8 vCPUs (AMD EPYC).", "tighter PBEsol relaxations of the phases in our DFT code (96 atoms): 200 s on 8 vCPUs (AMD EPYC).", "PBEsol single points in our DFT code, with a search for lower electronic states (96 atoms): 162 s on 16 vCPUs (Intel Xeon).", "the phases, bands and saddle relaxed again in LDA, in our DFT code, with steps from PET-MAD (96 atoms): 3,252 s on 8 vCPUs (AMD EPYC).", "tighter LDA relaxations of the phases in our DFT code (96 atoms): 307 s on 8 vCPUs (Intel Xeon).", "LDA single points in our DFT code, with a search for lower electronic states (96 atoms): 139 s on 16 vCPUs (AMD EPYC).", "HSE06 single points in our DFT code, with a search for lower electronic states (96 atoms): 78 s on one H200.", "r²SCAN+rVV10 single points in our DFT code, with a search for lower electronic states and Berry phases (96 atoms): 1,568 s on 16 vCPUs (Intel Xeon).", "r²SCAN single points in our DFT code, with a search for lower electronic states and Berry phases (96 atoms): 528 s on 16 vCPUs (AMD EPYC).", "PBEsol single points in our DFT code, with a search for lower electronic states and Berry phases (96 atoms): 442 s on 16 vCPUs (AMD EPYC).", "LDA single points in our DFT code, with a search for lower electronic states and Berry phases (96 atoms): 378 s on 16 vCPUs (AMD EPYC).", "r²SCAN+rVV10 single points in our DFT code, with a search for lower electronic states, 3 runs (96 atoms): 99 to 177 s each on 16 vCPUs (AMD EPYC).", "HSE06 single points in our DFT code, with a search for lower electronic states, 3 runs (96 atoms): 16 to 111 s each on one H100."]}